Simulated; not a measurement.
{"formula": "Li4PbMnO6", "space_group": "C2", "property": "magnetocrystalline anisotropy and orbital moments", "method": {"name": "r²SCAN with spin–orbit coupling, in the projected form, by second variation", "program": "dft", "known_error": "On insulators with first-row d³ or high-spin d⁵ ions in our tests, it missed the measured anisotropy by up to 0.35 meV per magnetic atom. On eight of those in the DFT code, second variation missed by up to 0.13 meV, which was half of that crystal's measured value, and gave the wrong sign for one with a tiny anisotropy. r²SCAN has no unique form for spins that can tilt. On 60 random magnets with small cells, in the DFT code but with older PAW data and coarser k-meshes, the spin–orbit part in its multicollinear form, which we trust less, differed from the projected form's by a median of 21%, and had the other sign for 6. In the projected form, second variation came within 10% of self-consistent runs for 56 of the 58 of those that had both."}, "notes": ["These values belong to the calculated collinear order, which may well not be the real one, and another order would have others.", "In the calculated order, spins are parallel out to 5.11 Å, and opposed in all of the Mn–Mn pairs at 5.20 Å and in half at 5.28 Å. The real crystal's pattern can be another.", "Spin–orbit coupling is added to the collinear state by second variation. In r²SCAN the spin moments within atomic spheres are Mn ±2.54 μB. This calculation leaves out the U, so its moments and gap differ from the ground state's. Without spin–orbit coupling, and on a rough k-mesh, the gap is about 2.8 eV.", "With so heavy an element, second variation can be a third off a self-consistent result.", "The anisotropy is for 0 K, and includes the dipolar energy. We haven't tested the orbital moments against measurements.", "The remaining notes are on the crystal's structure and ground state.", "In our tests on oxides, the gap in r²SCAN with a U missed measured ones by 0.5 eV on average, and was about as often too wide as too narrow.", "r²SCAN+U can choose the wrong magnetic order, or give one to a crystal that really has none."], "caution": "Some of these results are doubtful; see the notes after them.", "structure": {"cell": {"a": 5.204, "b": 9.197, "c": 5.115, "beta": 108.22}, "sites": [["Li", "2a", 0, 0, 0], ["Li", "2a", 0, 0.2888, 0], ["Li", "2a", 0, 0.671, 0], ["Li", "2b", 0, 0.8184, 0.5], ["Pb", "2b", 0, 0.4842, 0.5], ["Mn", "2b", 0, 0.1534, 0.5], ["O", "4c", 0.221, 0.0078, 0.733], ["O", "4c", 0.23, 0.1525, 0.2713], ["O", "4c", 0.2204, 0.3026, 0.7341]], "relaxed_in": "r²SCAN+U (U = 1.7 eV on Mn)", "starting_structure": "a calculated one from the Open Quantum Materials Database"}, "values": {"anisotropy_constant_MJ_per_m3": 0.079, "anisotropy_energy_meV_per_magnetic_atom": 0.057, "easy_axis": "[0.30 0.06 1]", "hard_axis": "[1 −0.19 0.05]", "direction_is_clear_of_the_known_error": false, "orbital_moments_μB": {"spins along [0.30 0.06 1]": {"Mn": -0.014}, "spins along [0.56 1 −0.20]": {"Mn": -0.014}}}, "ground_state": {"method": "r²SCAN+U", "program": "dft", "energy_above_hull_meV_per_atom": 31, "magnetic_order": "antiferromagnetic"}, "notes_on_the_results": {"notes": ["The easiest direction comes out as [0.30 0.06 1]. Spins along [0.56 1 −0.20] cost 0.057 meV per magnetic atom more, and along [1 −0.19 0.05], the hardest, 0.071. The barrier between the first two is K = 0.079 MJ/m³. In our tests on insulators semilocal functionals have missed by as much as this K, so which direction is easiest is in some doubt. The order has less symmetry than the crystal, and this is for the domain whose spins are reversed by the shortest step along [1 −1 0] and kept by that along [110].", "In meV per magnetic atom, the energy along [0.56 1 −0.20] less that along [0.30 0.06 1] is made of +0.055 from spin–orbit coupling in second variation and +0.002 from the dipolar fields between the atoms (without a sample's shape). Half the change in each element's spin–orbit energy is Li +0.000, Pb +0.036, Mn +0.017, O +0.003. That splits what two elements cause together equally between them, and would add up to the first part if second order were exact.", "Orbital moments are means over a site's atoms, projected on orthogonalised (Löwdin) atomic orbitals, in second variation, and positive where parallel to the atom's spin.", "The dipolar part is summed over the spin density of the run without spin–orbit coupling. It leaves out each atom's field on itself, taking an atom to be all the points that lie nearest to it. With touching spheres as the atoms, it would be +0.001 meV per magnetic atom, in place of +0.002.", "In its projected form, r²SCAN sees the spin density only along the direction that is being tested, so a tilt of the spins away from that direction has no exchange field.", "The finest k-mesh has 400 points, with a smearing of 0.05 eV. The directions are compared by their free energies at that smearing. The PAW data and the cutoff, of 594 eV, are the defaults of the DFT code."]}, "run_times": {"this_property": ["r²SCAN single point (24 atoms, 50 k-points, spin-polarised): 34 s on 4 vCPUs (Intel Xeon).", "NumPy and SciPy, dipolar sum over the spin density: 12 s on 4 vCPUs (Intel Xeon).", "r²SCAN single point with force-theorem magnetic anisotropy, continued from the converged state, 2 runs (24 atoms, 50 k-points, spin-polarised): 1.8 min and 8.9 min (400-point k-mesh for the non-self-consistent bands) on 4 vCPUs (Intel Xeon).", "Together these used 46 vCPU-minutes."]}}